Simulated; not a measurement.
{"formula": "BiCd4O(BO3)3", "space_group": "Cm", "property": "orbital make-up of the electronic states", "method": {"name": "r²SCAN, with Löwdin's projections of the states", "program": "our DFT code", "known_error": "In our tests on 61 crystals, our DFT code and VASP agreed within 0.05 eV on a centre and 1 point on a share nine times in ten, but another choice of orbitals often changes a share by 10 to 60% of itself, and typically moves a centre by 0.1 eV, or by 0.3 for an early metal's d and 0.7 for a metal's p."}, "notes": ["Our DFT code projects the states on free atoms' orbitals, made orthogonal by Löwdin's method, and our own script averages over energy, so counts and shares are approximate.", "A shell's centre is the mean energy of the middle 80% of its filled states, over all its element's atoms, and its marks are the means around their 10% and 90% points. Its count includes its share of the bonds, so a formally empty shell has one too.", "What a shell has below the lowest energy that is counted, as in the 2s bands of N, O and F, is left out, so its count can be short.", "In our tests against measurement (in arXiv:1505.05245 and arXiv:2007.11150), r²SCAN put the d states of Zn and Cd 1.6 to 3.2 eV too high.", "Energies are from the valence-band top, and states are counted down to −12 eV, or −17 for Bi 6s and Cd 4d. A shell may have gaps between its marks, so its centre is a mean and needn't be a level. Weight in a distant band can pull a mark far out, and the centre too.", "The shares of the highest filled and the lowest empty state are means over any states that are degenerate with them. Those within 0.3 eV can differ, since a flatter band nearby can outweigh that state.", "These states are calculated without spin–orbit coupling, which would split Bi 6p."], "caution": "Some of these results are doubtful; see the notes after them.", "structure": {"cell": {"a": 8.003, "b": 15.795, "c": 3.533, "beta": 99.86}, "sites": [["Bi", "2a", 0.0052, 0, -0.0053], ["Cd", "4b", 0.1482, 0.3854, 0.3417], ["Cd", "4b", 0.272, 0.1814, 0.6478], ["B", "2a", 0.3859, 0, 0.719], ["B", "4b", 0.4583, 0.3012, 0.0948], ["O", "2a", 0.213, 0, 0.5936], ["O", "2a", 0.8183, 0, 0.4242], ["O", "4b", 0.098, 0.1464, 0.0827], ["O", "4b", 0.3008, 0.3229, 0.898], ["O", "4b", 0.4785, 0.2298, 0.3165], ["O", "4b", 0.4696, 0.0763, 0.7789]], "relaxed_in": "r²SCAN", "starting_structure": "a measured one from the Crystallography Open Database"}, "values": {"filled_shells": {"Bi 6s": {"electrons_per_atom": 1.8, "centre_eV": -8.28, "lower_mark_eV": -10.0, "upper_mark_eV": -0.3}, "Bi 6p": {"electrons_per_atom": 1.2, "centre_eV": -4.18, "lower_mark_eV": -6.6, "upper_mark_eV": -2.1}, "Cd 4d": {"electrons_per_atom": 9.9, "centre_eV": -6.83, "lower_mark_eV": -7.5, "upper_mark_eV": -4.9}, "B 2p": {"electrons_per_atom": 1.1, "centre_eV": -4.96, "lower_mark_eV": -7.2, "upper_mark_eV": -2.9}, "O 2p": {"electrons_per_atom": 5.1, "centre_eV": -3.26, "lower_mark_eV": -6.8, "upper_mark_eV": -0.9}}, "shares_within_0.3_eV_of_the_valence_band_top_percent": {"O 2p": 76, "Bi 6s": 17, "Cd 4d": 2, "B 2p": 1, "Bi 6p": 1, "the rest": 3}, "shares_within_0.3_eV_of_the_conduction_band_bottom_percent": {"O 2p": 15, "Bi 6p": 15, "Bi 6s": 2, "B 2p": 1, "the rest": 67}, "shares_of_the_highest_filled_state_percent": {"O 2p": 77, "Bi 6s": 18, "Cd 4d": 2, "B 2p": 1, "Bi 6p": 1, "the rest": 2}, "shares_of_the_lowest_empty_state_percent": {"O 2p": 14, "Bi 6s": 3, "B 2p": 1, "Bi 6p": 1, "the rest": 81}}, "ground_state": {"method": "r²SCAN", "program": "our DFT code", "energy_above_hull_meV_per_atom": 3, "magnetic_order": "none"}, "notes_on_the_results": {"notes": ["The rest of the states lies in shells that aren't named, such as most elements' outer s, or in no orbital, as between the atoms. At the conduction-band bottom it is so large that the named shells are a poor description. Most metals' empty p shells aren't projected on, so their neighbours' counts and shares take in part of that weight.", "The remaining notes are on the crystal's structure and ground state.", "Without spin–orbit coupling, a wide gap in r²SCAN of an oxide of Bi is typically within about 10% of the measured edge of absorption."]}, "run_times": {"this_property": ["Our DFT code, r²SCAN single point with density of states (18 atoms, 112 k-points, 1,024-point k-mesh for the density of states): 73 s on 16 vCPUs (AMD EPYC)."]}}